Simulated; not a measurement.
{"formula": "Rb2Pd3Se4", "space_group": "Fddd", "property": "point defect", "of": {"defect": "Br on Se's site"}, "method": {"name": "r²SCAN+rVV10 supercell at one k-point, searched from several starting structures in PBEsol, corrected for its size, and set against HSE06's band edges", "program": "VASP 6.6.1, with our DFT code for the band edges and the permittivity, and pydefect 0.10.1 for the correction"}, "notes": ["Charges from +1 to −1 were calculated, in a supercell of 54 atoms whose images lie 11.0 Å apart. There, at one mean-value k-point, away from Γ, VASP relaxed ten defect structures with PBEsol, and then, with r²SCAN+rVV10, the best at each charge that the defect held. A relaxation stops, often at its first step in the second functional, once it is predicted to gain under 4 meV more in the first or 8 meV in the second, and that gain is counted. One that runs out of steps may have up to 50 meV left. The size correction (after Kumagai and Oba) uses a static permittivity of 8.7 to 10.7 by axis.", "Br₂ is taken as no richer than at 1000 K and 1 bar, and all else is at 0 K."], "caution": "Some of these results are doubtful; see the notes after them.", "values": {"host_band_gap_eV": 1.63, "stable_charges": [1, 0], "further_charges_may_be_stable": true, "transition_levels": [{"charges": "+1/0", "above_valence_band_eV": null, "below_conduction_band_eV": null}], "formation_energy_with_fermi_level_at_valence_band_top_eV": {"+1": 0.82, "0": null, "-1": 3.65}, "formation_energy_with_fermi_level_in_mid_gap_eV": 1.63, "growth_for_these_energies": {"favours_the_defect": "most", "chemical_potentials_from_elements_at_0_K_eV": {"Br": -1.84, "Se": -0.71}, "in_equilibrium_with": ["solid Pd₁₇Se₁₅ from the Materials Project", "solid RbBr from the Materials Project", "solid Pd₇Se₄ from the Materials Project"]}, "unpaired_electrons": {"+1": 0, "0": 1}}, "structure": {"origin_choice": 2, "cell": {"a": 6.36, "b": 11.051, "c": 26.861}, "sites": [["Rb", "16g", 0.125, 0.125, 0.5502], ["Pd", "8a", 0.125, 0.125, 0.125], ["Pd", "16g", 0.125, 0.125, 0.3746], ["Se", "32h", 0.1217, 0.2914, 0.0637]], "relaxed_in": "r²SCAN+rVV10", "starting_structure": "a calculated one from the Materials Project"}, "ground_state": {"method": "r²SCAN+rVV10", "program": "our DFT code", "energy_above_hull_meV_per_atom": 0, "magnetic_order": "none"}, "notes_on_the_results": {"notes": ["Aligned by the mean electrostatic potential, HSE06's valence-band top lies 0.32 eV below r²SCAN+rVV10's, and its conduction-band bottom 0.27 eV above r²SCAN+rVV10's, whose gap is 1.04 eV with the supercell's settings. Unless it is said below, a deep level stays put while those edges move, so its depth changes by that edge's shift.", "It isn't known whether the defect can turn negative.", "At a charge of +1, it has 3 Pd at 2.61 Å and 1 Rb at 3.47 Å, where Se had 3 Pd at 2.47 Å and 1 Rb at 3.56 Å. At a charge of 0 the defect has the localised electron. 37% of its orbital is on one Pd, with 27% in all on three Se nearby. The Pd's 3 bonds to Se, of 2.41 to 2.48 Å, lengthen by between 0.03 and 0.09 Å, and its bond to Br, of 2.60 Å, lengthens by 0.24 Å.", "The following capture's numbers are only for information, and aren't settled, since the energy of one of its two charges isn't. At a charge of 0 the defect can capture a hole from the valence-band top, which frees 0.94 eV. The atoms then move, by 3.4 amu^½ Å in mass-weighted distance, and give 0.24 eV to phonons, so the emission peaks at 0.71 eV. Of that relaxation, 0.05 eV is the correction for the cell's size, mostly for the ions' polarisation beyond it. The motion and its forces are only those within the cell. By the forces that set off that motion, the phonons' mean energy is 17 meV, and so the Huang–Rhys factor is 14. That makes the band 0.15 eV wide at half its height in the cold, and 0.26 eV at 300 K. The two states' parabolas cross 0.53 eV up, which is the classical barrier to capture without light. Any error in HSE06's gap passes into these energies.", "At a charge of −1 the extra electrons spread widely from each of the search's usual starting structures that settled in PBEsol, whose conduction band lies too low. So four distorted starting structures were relaxed again at a k-point where that band lies 0.23 eV higher. The lowest structure that kept those electrons localised gave no such state back at the usual k-point, with its atoms held. A DX centre isn't ruled out.", "At a charge of 0 the electron is loosely trapped. In our tests such ones came out up to 1.1 eV deeper than in HSE06, so that charge's energy and levels aren't settled.", "These numbers aren't settled, and are only for information. With the Fermi level at the valence-band top, the formation energy came out at 1.76 eV at a charge of 0. A localised carrier's energy is from an orbital of the distorted cell without it, and moves with its band edge from r²SCAN to HSE06. Counted from the valence-band top, the runs put the level (+1/0) at 0.94 eV.", "At a charge of −1, where it isn't stable, the last carriers may be the band's own, which only so small a cell holds near the defect. Only the nearest neighbours are listed, so longer bonds may be left out.", "The remaining notes are on the crystal's structure and ground state.", "At its size, the gap in r²SCAN+rVV10 is typically 20 to 40% too narrow, by our tests, and can be under half the real one."], "on_the_method": {"known_error": "Twenty donors' levels were 0.15 eV from measured ones on average, but the seven deeper than 0.1 eV were 0.4 off and the worst 1.4; formation energies were 0.5 eV off for Schottky and Frenkel pairs, nearly all in halides, and a like calculation of neutral oxygen vacancies was 0.8 eV off."}}, "run_times": {"this_property": ["Our DFT code, r²SCAN single point, 2 runs (18 atoms): 17 s (20 k-points) and 32 s (96 k-points) on 4 vCPUs (AMD EPYC).", "Our DFT code, r²SCAN single point with band energies, 3 runs (18 atoms, 20 k-points): from 12 s (bands at 34 k-points) to 15 s (bands at 43 k-points) on 16 vCPUs (AMD EPYC), summing to 40 s.", "Our DFT code, HSE06 single point with band energies (18 atoms, 50 k-points, bands at 4 k-points): 5.9 min on 32 vCPUs (AMD EPYC).", "Our DFT code, r²SCAN single point with band energies (18 atoms, 75 k-points, bands at 4 k-points): 14 s on 4 vCPUs (AMD EPYC).", "Our DFT code, r²SCAN DFPT Γ-point phonons, permittivity and Born charges with their ground state (18 atoms, 75 k-points, further k-points of its own for the field's response): 2.0 min on 16 vCPUs (AMD EPYC).", "pydefect, finite-size charge corrections, 15 runs: 1 to 3 s each on 4 vCPUs (AMD EPYC), summing to 30 s.", "Its runs, timed or not, include those on the perfect crystal, and any on an element, but not those behind its hull of competing phases."]}}